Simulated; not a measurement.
{"step": "Ru(cyclo[CH2CHCHCHCHCH])(CO)3* → Ru(CO)3* + cyclo[CH2CHCHCHCHCH]*", "face": "RuAl(100)", "about": "Part of a network of reactions for the thermal atomic layer deposition of RuAl on itself. The slab was cut from the crystal at rev-vdW-DF2's lattice (a = 2.993 Å), and is 8.8 Å thick, with its lowest 57% of atoms held and Al outermost. In rev-vdW-DF2 it had the lowest surface energy of 8 endings of 5 low-index faces that aren't polar, each in its smallest cell, at chemical potentials midway between those of the film's equilibria with its two neighbouring solids. In rev-vdW-DF2's tests of this slab with Cl, CO and an adatom, a finer k-mesh than the energies' moved an energy of adsorption by up to 0.02 eV (0.9%), a wider cell (where the site was the same) by 0.02 eV (0.9%), and more held layers by 0.02 eV (1.2%), where the percentages are of those energies' mean size.", "method": "Plane-wave PAW DFT in our DFT code. rev-vdW-DF2 made the structures and vibrations, from starts that learned potentials proposed, and r²SCAN+rVV10, optB88-vdW and RPBE are single points on those structures. optB88-vdW is close kin to rev-vdW-DF2, so their agreement shows little, and RPBE has no dispersion, so it binds large fragments too weakly. A star marks what is adsorbed. Each fragment is alone in its cell on a clean face, where a film that grows is crowded and rough. Energies are electronic, with no zero-point energy unless they say so. The slab is Al72Ru54, with its lowest 72 atoms held, in a cell of 1.61 nm² by 27.5 Å, with a dipole correction. Its k-mesh is 2×2 shifted for structures and 3×3 for energies, which are extrapolated from a Gaussian smearing of 0.2 eV. Each energy had a search for lower electronic states. rev-vdW-DF2's also tested for a magnet, and the other methods have spin only where it found one. Wavenumbers are with the slab held still, so by the reduced mass the stretch of a bond to one of its atoms is too low, by up to about half where that atom is much the lighter. Reactants and products are each at their lowest found, and apart, from runs that aren't among those timed here. Atoms count as bonded within 1.22 times the sum of their covalent radii plus 0.1 Å, and hollows of different stacking aren't told apart.", "search": "The learned potential PET-MAD began 32 scans, and refined the lowest, which it also tried at 24 other places. Another learned potential climbed from 32 copies of the lowest tops. DFT tried 3 of the lowest paths, and a lower one may exist. Moves between sites and conformers are taken to be faster than the step. One calculator jumped between all these structures, which is the likely cause of any warning on its trajectory's energy.", "known_errors": ["Against 15 barriers of small molecules on Ru, Rh, Ir and NiAl, derived from measurements (three are those of functionals that match molecular beams, one of them RPBE), the mean absolute error was 0.41 eV (46% of the mean size) in rev-vdW-DF2, 0.50 (55%) in r²SCAN+rVV10, 0.35 (39%) in optB88-vdW and 0.16 (18%) in RPBE. On average rev-vdW-DF2 put the 7 from the gas 0.56 eV (77%) too low, the 5 splittings on the surface 0.29 eV (31%) too low and the 3 recombinations 0.28 eV (22%) too high. In rev-vdW-DF2, 29 differences between them of over 0.2 eV (0.87 on average) were 58% off, and 86% had the right sign. So rev-vdW-DF2 missed our pass mark (0.2 eV and 25%, with differences under 50% off and 85% right in sign). RPBE met it. Trends between faces are barely tested. No measured case had a halogen, a precursor or a large ligand, or was on Mo or a silicide.", "In all 26 whole reactions that were checked against tabulated enthalpies (of metal halides, carbonyls and RuO₄), all four methods put the way from the gaseous precursor to the film too far uphill, by a mean 1.6 to 1.9 eV a molecule (47% to 57% of the mean size). Their spread doesn't show this error, and how it's shared among the steps is unknown.", "A random 162 steps were searched again on PET-MAD alone, about three times as hard and from another seed. In rev-vdW-DF2 its top was over 0.1 eV lower (about 14% of a typical barrier) in 24, and that much higher in 11. Only 10 of the lower ones were converged saddles that lead to the products, and those were at most 0.5 eV lower.", "As a test of the program alone, VASP made r²SCAN+rVV10 single points on the same structures for 1099 steps of smaller fragments without spin. Its barriers differed from our DFT code's by a mean 0.004 eV (0.6% of their mean size), and by at most 0.03."], "outcome": "The top is a saddle that was converged on DFT's forces, with a negative curvature along its mode. DFT relaxations from its two sides gave the structures before and after it. Those could stop at 0.05 eV/Å, so either may be a shelf and no true minimum.", "top_above_the_reactants_eV": {"rev-vdW-DF2": 0.07, "r²SCAN+rVV10": 0.07, "optB88-vdW": 0.06, "RPBE": 0.02, "range": "0.05 eV, of values near zero (0.01 eV without RPBE)"}, "reaction_energy_eV": {"rev-vdW-DF2": -1.98, "r²SCAN+rVV10": -1.94, "optB88-vdW": -1.98, "RPBE": -2.31, "range": "0.37 eV, 18% of their mean size (0.04 eV without RPBE)", "signs": "agree"}, "rates": {"about": "By transition-state theory, at kT/h over the highest in free energy of the top and the two sides, with no tunnelling, diffusion or count of equivalent paths. Where two fragments meet, a constant is per site, and is to be multiplied by both coverages. The adsorbate's atoms vibrate harmonically on a rigid slab, with imaginary modes and those under 50 cm⁻¹ raised to that, which understates the entropy of what is loosely bound.", "°C": [200, 300, 400], "forward": {"rev-vdW-DF2_zero_point_change_to_the_top_eV": -0.02, "rev-vdW-DF2_prefactor_over_the_top_at_300_°C_per_s": "5.4e+12", "log10_rate_constant_per_s": {"rev-vdW-DF2": [12.1, 12.3, 12.4], "r²SCAN+rVV10": [12.2, 12.3, 12.4], "optB88-vdW": [12.2, 12.3, 12.4], "RPBE": [12.7, 12.7, 12.7], "range": [0.6, 0.4, 0.3], "range_without_RPBE": [0.1, 0.0, 0.0]}}, "backward": {"rev-vdW-DF2_zero_point_change_to_the_top_eV": 0.01, "rev-vdW-DF2_prefactor_over_the_top_at_300_°C_per_s": "4.9e+12", "log10_rate_constant_per_s": {"rev-vdW-DF2": [-9.3, -5.4, -2.7], "r²SCAN+rVV10": [-8.8, -5.0, -2.4], "optB88-vdW": [-9.2, -5.3, -2.6], "RPBE": [-12.3, -7.9, -4.8], "range": [3.5, 2.9, 2.4], "range_without_RPBE": [0.5, 0.4, 0.3]}}}, "in_rev-vdW-DF2": {"apart": {"Ru(cyclo[CH2CHCHCHCHCH])(CO)3*": "Ru to 3 Al; C to 1 Al (×3)", "Ru(CO)3*": "Ru to 4 Al and 1 Ru", "cyclo[CH2CHCHCHCHCH]*": "C to 1 Al (×4)"}, "along_the_path": {"before": {"eV_against_the_top_on_the_structures_mesh": -0.07, "parting_Ru1–C13_Å": 2.34, "bonded": "Ru to 3 Al; C to 1 Al (×3)"}, "top": {"eV_against_the_top_on_the_structures_mesh": 0.0, "parting_Ru1–C13_Å": 2.73, "bonded": "Ru to 3 Al; C to 1 Al (×2)"}, "after": {"eV_against_the_top_on_the_structures_mesh": -0.9, "parting_Ru1–C13_Å": 3.98, "bonded": "Ru to 4 Al and 1 Ru; C to 1 Al"}}, "at_the_top": {"bonds_to_the_slab_Å": {"Ru1–Al(s)": [2.49, 2.79, 2.87], "C6–Al(s)": [2.06], "C11–Al(s)": [2.11]}, "own_bonds_Å": {"C2–C4": 1.38, "C4–C6": 1.46, "C6–C8": 1.52, "C8–C11": 1.54, "C2–C13": 1.44, "C11–C13": 1.48, "Ru1–C15": 1.87, "C15–O16": 1.17, "Ru1–C17": 1.93, "C17–O18": 1.17, "Ru1–C19": 1.9, "C19–O20": 1.17}, "bader_charge_e": -2.62, "bader_charges_e": {"Ru1": -0.06, "C2": -0.06, "C4": -0.09, "C6": -0.52, "C8": 0.05, "C11": -0.51, "C13": -0.1, "C15": 0.78, "O16": -1.14, "C17": 0.67, "O18": -1.13, "C19": 0.7, "O20": -1.15}, "work_function_eV": {"clean": 3.39, "with_it": 4.2}, "largest_move_of_a_slab_atom_Å": 0.32, "wavenumbers_cm-1": "96i 39 63 66 72 86 93 97 100 114 136 145 178 262 290 331 356 362 376 437 449 466 480 505 509 528 538 544 593 708 742 788 839 864 912 939 958 985 1023 1059 1092 1127 1161 1207 1290 1311 1342 1395 1415 1503 1855 1868 1920 2796 2854 2929 2933 3019 3069 3087", "structure_Å": "Ru1 0.00 0.00 1.94; C2 2.30 2.60 3.07; H3 2.97 1.86 3.52; C4 2.81 3.82 2.70; H5 3.88 3.99 2.83; C6 1.97 4.92 2.24; H7 2.39 5.90 2.54; C8 0.52 4.76 2.66; H9 0.41 4.97 3.75; H10 -0.14 5.50 2.15; C11 0.02 3.33 2.35; H12 -1.03 3.20 2.67; C13 0.88 2.34 3.03; H14 0.49 1.76 3.86; C15 -0.53 -1.70 2.52; O16 -0.83 -2.71 3.02; C17 -1.63 0.70 2.70; O18 -2.56 0.99 3.35; C19 1.76 -0.30 2.60; O20 2.77 -0.62 3.09; Al(s) 2.02 0.64 0.11; Al(s) -2.13 0.61 0.11; Al(s) -0.08 -1.56 -0.01; Al(s) 2.06 4.87 0.18; Al(s) -0.04 2.82 0.30"}}, "notes": ["Whatever has over nine atoms other than H is in a wider cell than the rest. Each energy is taken against its own cell's clean slab."], "run_times": ["a search for a fragment's poses with the learned potential PET-MAD (146 atoms): 1,659 s on 16 vCPUs (AMD EPYC).", "a search for a step's saddles with the learned potential PET-MAD (146 atoms): 2,225 s on 16 vCPUs (AMD EPYC).", "rev-vdW-DF2 search for a saddle and its ends in our DFT code, with the learned potential PET-MAD choosing the steps, 2 runs (146 atoms): 1,446 to 2,851 s each on 16 vCPUs (AMD EPYC).", "rev-vdW-DF2 relaxation of a slab in our DFT code (126 atoms): 84 s on 16 vCPUs (AMD EPYC).", "rev-vdW-DF2 single point on a slab in our DFT code, with a search for lower electronic states, 3 runs (126 to 146 atoms): 52 to 442 s each on 16 vCPUs (AMD EPYC).", "r²SCAN+rVV10 single point on a slab in our DFT code, with a search for lower electronic states, 2 runs (126 to 146 atoms): 325 to 337 s each on 16 vCPUs (AMD EPYC).", "optB88-vdW single point on a slab in our DFT code, with a search for lower electronic states, 2 runs (126 to 146 atoms): 91 to 127 s each on 16 vCPUs (AMD EPYC).", "RPBE single point on a slab in our DFT code, with a search for lower electronic states, 2 runs (126 to 146 atoms): 63 to 108 s each on 16 vCPUs (AMD EPYC).", "searches for saddles and their ends with a learned potential, and not DFT (146 atoms): 31 s on one shared H100.", "rev-vdW-DF2 force constants of an adsorbate by finite differences in our DFT code, 4 runs (146 atoms): 798 to 1,394 s each on 16 vCPUs (AMD EPYC)."]}